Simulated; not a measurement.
{"formula": "CaPdF4", "space_group": "I4/mcm", "property": "Raman spectrum", "method": {"name": "harmonic modes at Γ, from force constants, Born charges and Raman tensors by perturbation theory in r²SCAN, with Placzek's formula for a powder's areas at 532 nm and 300 K, off resonance", "program": "The DFT code, with our own scripts for the modes, their symmetries and their areas", "known_error": "In our tests on 40 insulators, half of 110 measured Raman lines were met within 1.4%, and nine in ten within 7%; the line of largest area was the one that is measured strongest in 8 of 10 crystals (whose spectra we took from memory), and no efficiency was set against a measured one."}, "notes": ["Strongest means of largest area. Widths aren't calculated, and a narrow line may stand taller.", "Only a few kinds of bond are examined in naming a mode's motion, so it may also stretch others.", "The remaining notes are on the crystal's structure and ground state.", "In our tests on compounds of Rh, Ir, Pd, Pt or Au with oxygen or a halogen, the gap in r²SCAN was typically 30 to 50% narrower than HSE06's, which may itself be too wide."], "caution": "Some of these results are doubtful; see the notes after them.", "structure": {"cell": {"a": 5.529, "c": 10.53}, "sites": [["Ca", "4a", 0, 0, 0.25], ["Pd", "4d", 0, 0.5, 0], ["F", "16l", 0.1766, 0.6766, 0.136]], "relaxed_in": "r²SCAN", "starting_structure": "a calculated one from the Materials Project"}, "values": {"lines_allowed_by_symmetry": 9, "strongest_line_cm-1": 515, "strongest_line_percent_of_area": 52, "strongest_line_efficiency_1e-9_per_cm_per_sr": 190, "total_efficiency_1e-9_per_cm_per_sr": 370, "lines": [{"frequency_cm-1": 142, "symmetry": "Eg", "area_percent_of_strongest": 3, "kinetic_energy_and_motion": "F 98%; turns PdF₄ groups"}, {"frequency_cm-1": 188, "symmetry": "B1g", "area_percent_of_strongest": 14, "kinetic_energy_and_motion": "F 100%; turns PdF₄ groups"}, {"frequency_cm-1": 220, "symmetry": "B2g", "area_percent_of_strongest": 4, "kinetic_energy_and_motion": "F 100%; bends PdF₄ groups"}, {"frequency_cm-1": 224, "symmetry": "Eg", "area_percent_of_strongest": 11, "kinetic_energy_and_motion": "F 93%; turns PdF₄ groups"}, {"frequency_cm-1": 236, "symmetry": "A1g", "area_percent_of_strongest": 11, "kinetic_energy_and_motion": "F 100%; bends PdF₄ groups"}, {"frequency_cm-1": 252, "symmetry": "Eg", "area_percent_of_strongest": 18, "kinetic_energy_and_motion": "Ca 91%"}, {"frequency_cm-1": 446, "symmetry": "Eg", "area_percent_of_strongest": 12, "kinetic_energy_and_motion": "F 100%; stretches Pd–F antisymmetrically"}, {"frequency_cm-1": 515, "symmetry": "A1g", "area_percent_of_strongest": 100, "kinetic_energy_and_motion": "F 100%; stretches Pd–F symmetrically"}, {"frequency_cm-1": 518, "symmetry": "B2g", "area_percent_of_strongest": 20, "kinetic_energy_and_motion": "F 100%; stretches Pd–F symmetrically"}], "optical_modes_by_where_symmetry_allows_them": {"Raman": "2A1g + B1g + 2B2g + 4Eg", "infrared": "3A2u + 5Eu", "neither Raman nor infrared": "A1u + 2A2g + 3B1u + B2u"}, "mean_electronic_permittivity": 2.76}, "ground_state": {"method": "r²SCAN", "program": "dft", "energy_above_hull_meV_per_atom": 8, "magnetic_order": "none"}, "notes_on_the_results": {"notes": ["In the vibration at 515 cm⁻¹, with the largest move of an atom taken as 0.1 Å, the first-order changes of length include +0.10 Å for Pd–F (1.99 Å long) and −0.06 Å for Ca–F (2.36 Å long).", "With a least direct gap of only 1.48 eV in r²SCAN, the Raman strengths are rough, and in our test a gap of 1.2 eV gave ZnO the wrong strongest line. They grow fast as a gap narrows, so any error in the gap shows in them, and a laser of 2.33 eV that is near the real gap, or above it, gives other strengths, by resonance.", "A separate calculation of its harmonic spectrum, by frozen waves, found no imaginary mode at its own wavevectors.", "The remaining notes are on the crystal's structure and ground state.", "Learned potentials relaxed some other structures of this formula and put them higher, and DFT didn't calculate them, so one may still be lower."]}, "run_times": {"this_property": ["r²SCAN DFPT Γ-point phonons, permittivity and Born charges with their ground state (12 atoms, 147 k-points, further k-points of its own for the field's response): 25 s on 16 vCPUs (AMD EPYC).", "r²SCAN DFPT Raman tensors and χ⁽²⁾ with their ground state (12 atoms, 4×4×4 k-mesh, further k-points of its own for the field's response): 41 s on 16 vCPUs (AMD EPYC).", "Together these used 18 vCPU-minutes."]}}